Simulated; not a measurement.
{"formula": "BaBiO3", "space_group": "P2_1/c", "property": "effective masses", "method": {"name": "r²SCAN without spin–orbit coupling or phonons, as the bare bands' conductivity masses, averaged over each edge's carriers at 300 K", "program": "The DFT code and BoltzTraP2 26.3.1"}, "notes": ["A carrier's mass is the harmonic mean over directions.", "The distance to the next band is the least at one k-point, among the states within 0.1 eV of the edge.", "Spin–orbit coupling on its heavy atoms can change the masses markedly.", "Coordinates of k are in the reciprocal axes of the conventional cell."], "caution": "Some of these results are doubtful; see the notes after them.", "structure": {"cell": {"a": 6.2, "b": 6.155, "c": 10.645, "beta": 125.31}, "sites": [["Ba", "4e", 0.243, 0.0103, 0.7491], ["Bi", "2a", 0, 0, 0], ["Bi", "2d", 0.5, 0, 0.5], ["O", "4e", 0.187, 0.2455, 0.461], ["O", "4e", 0.2127, 0.7295, 0.4616], ["O", "4e", 0.3102, 0.0071, 0.2395]], "relaxed_in": "r²SCAN", "starting_structure": "a measured one from the Crystallography Open Database"}, "values": {"electron_mass_mₑ": 0.26, "electron_masses_by_direction_mₑ": {"at 13° from the normal to the bc plane": 0.17, "at 13° from c": 0.3, "along b": 0.37}, "electron_density_of_states_mass_mₑ": 0.34, "effective_density_of_conduction_states_at_300_K_per_cm3": 5e+18, "conduction_bottom_at": "zone-boundary point k = (0.5, 0, 0)", "distance_to_the_next_conduction_band_eV": 0.0, "hole_mass_mₑ": 0.68, "hole_masses_by_direction_mₑ": {"along b": 0.49, "at 2° from a": 0.52, "at 2° from the normal to the ab plane": 2.2}, "hole_density_of_states_mass_mₑ": 3.0, "effective_density_of_valence_states_at_300_K_per_cm3": 1.3e+20, "valence_top_at": "zone-boundary point k = (0.5, 0.5, 0)", "distance_to_the_next_valence_band_eV": 0.0}, "ground_state": {"method": "r²SCAN", "program": "dft", "energy_above_hull_meV_per_atom": 0, "magnetic_order": "none"}, "notes_on_the_results": {"notes": ["Two bands meet at the valence top.", "The gap of these bands, 0.31 eV, is well under HSE06's with spin–orbit coupling, 0.60, so a light band's mass is probably too light.", "The remaining notes are on the crystal's structure and ground state.", "In r²SCAN, a gap as narrow as this crystal's is often half the real one, or less."], "on_the_method": {"known_error": "These bands' gap is far from HSE06's, which our tests don't cover, and a light band's mass can then be off by a factor of two or more."}}, "run_times": {"this_property": ["r²SCAN single point with band energies, 6 runs (20 atoms, 72 k-points): from 7 s (bands at 48 k-points) to 51 s (bands at 284 k-points) on 16 vCPUs, summing to 2.9 min.", "r²SCAN single point with band energies (20 atoms, 72 k-points, bands at 1 k-point): 17 s on 4 vCPUs (AMD EPYC).", "BoltzTraP2, band interpolation and Boltzmann transport (20 atoms, 4 bands, 817 irreducible k-points): 35 s on 4 vCPUs (AMD EPYC).", "Together these used 50 vCPU-minutes."]}}